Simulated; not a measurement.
{"formula": "C5H9LiO2", "space_group": "P2_1/c", "property": "spin–orbit splittings at the band edges", "method": {"name": "r²SCAN with spin–orbit coupling", "program": "dft", "known_error": "In our tests on 11 semiconductors with no atom heavier than tellurium, r²SCAN's split-off energies were typically 5% under the measured ones (in Carrier and Wei, arXiv:cond-mat/0403409), while its gaps are usually too narrow, and its spin splittings have had only one test against measurement (Sakano et al., arXiv:1205.3005)."}, "notes": ["The bands, and so the gap, were made self-consistent with spin–orbit coupling, with no atom moved.", "The crystal has an inversion, which with time reversal keeps every level twofold, so no band's spins are split.", "Coordinates of k are in the reciprocal axes of the conventional cell.", "The remaining notes are on the crystal's structure and ground state.", "The gap in r²SCAN+rVV10 is typically 20 to 30% too narrow, by our tests."], "values": {"r²SCAN_gap_without_the_coupling_eV": 5.72, "r²SCAN_gap_with_the_coupling_eV": 5.72, "valence_top_at": "zone-boundary point k = (0.5, 0, 0)", "conduction_bottom_at": "zone-boundary point k = (0.5, 0, 0)", "valence_spin_splitting_meV": 0, "valence_spin_splitting_coefficient_α_eV_Å": 0, "conduction_spin_splitting_meV": 0, "conduction_spin_splitting_coefficient_α_eV_Å": 0}, "structure": {"cell": {"a": 14.183, "b": 4.891, "c": 8.311, "beta": 96.84}, "sites": [["Li", "4e", 0.0036, 0.0998, 0.1459], ["H", "4e", 0.1488, 0.155, 0.4063], ["H", "4e", 0.214, 0.196, 0.5954], ["H", "4e", 0.2235, 0.7015, 0.3696], ["H", "4e", 0.2825, 0.7142, 0.566], ["H", "4e", 0.3143, 0.1056, 0.291], ["H", "4e", 0.3686, 0.1415, 0.4902], ["H", "4e", 0.3898, 0.6336, 0.2803], ["H", "4e", 0.4481, 0.6898, 0.4769], ["H", "4e", 0.4754, 0.6034, 0.8144], ["C", "4e", 0.1027, 0.5948, 0.0889], ["C", "4e", 0.182, 0.0401, 0.5118], ["C", "4e", 0.2563, 0.6573, 0.9621], ["C", "4e", 0.3397, 0.5106, 0.9006], ["C", "4e", 0.4178, 0.7077, 0.8657], ["O", "4e", 0.0585, 0.047, 0.6833], ["O", "4e", 0.083, 0.6587, 0.5561]], "relaxed_in": "r²SCAN+rVV10", "starting_structure": "a measured one from the Crystallography Open Database"}, "ground_state": {"method": "r²SCAN+rVV10", "program": "dft", "energy_above_hull_meV_per_atom": 51, "magnetic_order": "none"}, "notes_on_the_results": {"notes": ["Without the coupling, neither edge is a threefold level that lies clear of the other bands, so no split-off energy is given."]}, "run_times": {"this_property": ["r²SCAN single point, 2 runs (68 atoms): 7 s (18 k-points) and 14 s (80 k-points) on 16 vCPUs (AMD EPYC).", "r²SCAN single point with band energies, 2 runs (68 atoms, 18 k-points): 7 s (bands at 5 k-points) and 17 s (bands at 54 k-points) on 16 vCPUs (AMD EPYC).", "r²SCAN+SOC single point with band energies (68 atoms, 18 k-points, with a search for the band edges over many further k-points): 23 s on 16 vCPUs (AMD EPYC).", "Together these used 18 vCPU-minutes."]}}